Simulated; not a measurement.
{"formula": "ScMg3Pd4", "space_group": "P4/mmm", "property": "orbital make-up of the electronic states", "method": {"name": "r²SCAN, with Löwdin's projections of the states", "program": "our DFT code", "known_error": "In our tests on 61 crystals, our DFT code and VASP agreed within 0.05 eV on a centre and 1 point on a share nine times in ten, but another choice of orbitals often changes a share by 10 to 60% of itself, and typically moves a centre by 0.1 eV, or by 0.3 for an early metal's d and 0.7 for a metal's p."}, "notes": ["Our DFT code projects the states on free atoms' orbitals, made orthogonal by Löwdin's method, and our own script averages over energy, so counts and shares are approximate.", "A shell's centre is the mean energy of the middle 80% of its filled states, over all its element's atoms, and its marks are the means around their 10% and 90% points. Its count includes its share of the bonds, so a formally empty shell has one too.", "Energies are from the Fermi level, and states are counted down to −12 eV, or −17 for Sc 3d. A shell may have gaps between its marks, so its centre is a mean and needn't be a level. Weight in a distant band can pull a mark far out, and the centre too.", "Densities of states are of both spins, and are converged to about 5%, except beside narrow peaks and in dips. Those at the Fermi level are averaged over about 0.1 eV, so beside a steep edge they take in its tail.", "The d shell of Sc is wide enough to take in part of the neighbours' states, so its weight in the filled states and at the Fermi level can be too high."], "caution": "Some of these results are doubtful; see the notes after them.", "structure": {"cell": {"a": 4.56, "c": 6.263}, "sites": [["Sc", "1a", 0, 0, 0], ["Mg", "1b", 0, 0, 0.5], ["Mg", "1c", 0.5, 0.5, 0], ["Mg", "1d", 0.5, 0.5, 0.5], ["Pd", "4i", 0, 0.5, 0.2536]], "relaxed_in": "r²SCAN", "starting_structure": "a calculated one from the Alexandria database"}, "values": {"filled_shells": {"Sc 3d": {"electrons_per_atom": 1.8, "centre_eV": -2.71, "lower_mark_eV": -4.7, "upper_mark_eV": -0.3}, "Pd 4d": {"electrons_per_atom": 9.5, "centre_eV": -3.41, "lower_mark_eV": -4.5, "upper_mark_eV": -2.3}}, "states_at_the_fermi_level_per_eV_per_atom": 0.34, "mean_states_per_eV_per_atom_in_ranges_from_the_fermi_level": {"−1.5 to 0 eV": 0.3, "−0.3 to 0 eV": 0.39, "0 to 0.3 eV": 0.4, "0 to 1.5 eV": 0.47}, "shares_at_the_fermi_level_percent": {"Pd 4d": 21, "Sc 3d": 20, "the rest": 58}, "states_at_the_fermi_level_per_eV_per_atom_of_its_element": {"Sc 3d": 0.55, "Pd 4d": 0.14}}, "ground_state": {"method": "r²SCAN", "program": "our DFT code", "energy_above_hull_meV_per_atom": 0, "magnetic_order": "none"}, "notes_on_the_results": {"notes": ["Within 1.5 eV of the Fermi level the density of states, per eV and atom and averaged over about 0.1 eV, is highest (0.54) at +1.25 eV. Within 1.5 eV of the Fermi level it is lowest (0.21) at −0.95 eV.", "The rest of the states lies in shells that aren't named, such as most elements' outer s, or in no orbital, as between the atoms. At the Fermi level it is so large that the named shells are a poor description. Most metals' empty p shells aren't projected on, so their neighbours' counts and shares take in part of that weight."]}, "run_times": {"this_property": ["Our DFT code, r²SCAN single point with density of states (8 atoms, 384 k-points, 2,475-point k-mesh for the density of states): 15 s on 16 vCPUs (AMD EPYC)."]}}